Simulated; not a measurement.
{"title": "On CoCl₂(10-14) with one added CoCl₂ unit, one Co atom takes 2 C₂H₅ in exchange for the surface's halide", "sort": "ligand exchange", "process": "A model of a step in thermal atomic layer etching. Materials and reagents are varied systematically, so this pair needn't be a known or workable etch.", "surface": "CoCl₂(10-14) with one added CoCl₂ unit. The reacting atom is the added Co. As prepared it has 4 Cl as neighbours, of which 1 Cl is terminal. But the starting surface here is a rebuilt form that a search found, 0.15 eV below the prepared one in r²SCAN+rVV10, in which the Co atom has moved 2.9 Å and has 4 Cl as neighbours.", "notation": "Each energy is that of its equation's right side less the left, so it's negative where energy is released. What isn't in square brackets is a gas.", "series": [{"series": "On chlorides, heavier halides and chlorinated surfaces, a metal atom takes 2 C₂H₅ in exchange for the surface's halide", "what_changes": "the surface", "here": "CoCl₂(10-14) with one added CoCl₂ unit"}, {"series": "On CoCl₂(10-14) with one added CoCl₂ unit, one Co atom takes 2 of an anionic ligand in exchange for the surface's halide", "what_changes": "the ligand", "here": "C₂H₅"}, {"series": "On CoCl₂(10-14) with one added CoCl₂ unit, one Co atom takes one C₂H₅ after another", "what_changes": "their number", "here": 2}, {"series": "On chlorides, heavier halides and chlorinated surfaces, a metal atom takes as many C₂H₅ as its valence", "what_changes": "the surface", "here": "CoCl₂(10-14) with one added CoCl₂ unit"}], "method": {"slab": "The slab was cut from the crystal, at r²SCAN+rVV10's lattice, as a stoichiometric and nonpolar one whose ending the learned potential PET-MAD chose. Both its sides were relaxed in r²SCAN+rVV10 before its lowest atoms were held. One formula unit was then put on top, in the lowest place that the potential found, as a model of a rough surface. Its ions start in high spin, all parallel. The searches for lower electronic states keep that order, and no Hubbard U is used. For this record DFT relaxed all but the 18 held atoms of the slab's 75 (Co₂₅Cl₅₀), in a periodic cell of 12.70 by 12.70 Å at 67° (1.49 nm²) that is 30 Å high.", "dft": "Plane-wave PAW DFT in our DFT code, with a cutoff of 570 eV (around which the plane waves fade out), the Γ point alone, Gaussian smearing of 0.02 eV and a dipole correction. Each gas is one molecule in a box, at the same cutoff. Structures were converged on r²SCAN+rVV10's own forces, to 0.03 eV/Å unless a doubt says otherwise, by our optimiser, in which a learned potential only chooses the next point. Each energy is then a single point with a search for lower electronic states, magnetic ones included. The values in HSE06-D3(BJ), rev-vdW-DF2, RPBE and ωB97M-V are such single points on r²SCAN+rVV10's structures, and not those methods' own minima or saddles. RPBE has no dispersion term, so can put a state that dispersion binds, as it does a large adsorbed molecule, far too high.", "search": "Each changed surface was searched with the potential PET-MAD-S 1.6, learned from r²SCAN without spin, with D3(BJ) added, in 384 to 576 relaxations from random starts, short hot dynamics, ligands placed anew and hops of anions. That potential was shown Mg in place of Co, and Zn for the reacting atom, and in a second search Co itself there, for low spin. The lowest forms were then annealed and ranked again by a second learned potential, for further starts. Only forms in which every ligand is whole and bonded to the reacting atom, and no other metal atom has moved by over 1.6 Å, were counted. Those counts include a deeper search, from new starts and with more moves of anions, for the surface with 2 C₂H₅ on its Co atom and 2 Cl fewer and the surface without its Co atom and 2 Cl. The vacancy was also searched without the limit on moves, which gained 0.1 eV at most. More starts were then made from these states' forms and their relatives' (with other ligands, or more or fewer, on this slab or a like one), and most were first relaxed and ranked with a second learned potential. Such a start led DFT to the given form of [the starting surface]. This record's counts and times leave out that ranking, and the starts that weren't kept. Molecules' shapes and spins were searched with the learned potential OrbMol-v2. DFT relaxed the lowest one or few of each, and its own lowest is given. A lower form may exist.", "crystal": "The bulk crystal is CoCl₂ in the space group R-3m, relaxed in r²SCAN+rVV10, with a 7×7×7 mesh of k-points. It starts as a ferromagnet, and its largest moment in μB ends at 2.7 in HSE06-D3(BJ), 2.5 in RPBE, 2.5 in rev-vdW-DF2, 2.6 in r²SCAN+rVV10 and 2.7 in ωB97M-V."}, "known_errors": ["This sort missed our check against the temperatures at which chlorosilanes and TiCl₄ begin to etch fluoride powders, which tests only an order. Over 17 cases, the energy of an atom's whole removal from one flat face in r²SCAN+rVV10 put 28 of 38 like pairs (74%) in the measured order, where the mark was 75% and chance gives 50%. Those cases rest on seven slabs, and no other ligand or sort of surface was tested.", "A search with twice the effort and another seed led DFT to a form of one of the changed surfaces over 0.1 eV lower in 11 of 46 repeated cases (by up to 1.33 eV). Those repeats were made without any deeper search. On halides, slabs with 1.5 to 2.1 times the atoms changed 12 cases' energies by 0.076 eV on average (2.1% of their mean size), and by at most 0.22. VASP, on the same structures and where it found the same total moments, changed 26 cases' energies by 0.035 eV on average (1.3% of their mean size), and by at most 0.18. A finer k-mesh changed 24 cases' energies by 0.007 eV on average (0.2% of their mean size), and by at most 0.08.", "With two or more ligands on the atom, one search alone can miss a far lower form. ", "Molecules and crystals passed our check of the changes between like cases, against measured or tabulated enthalpies, which include the vibrations that these energies lack. r²SCAN+rVV10's mean errors, with their shares of the enthalpies' mean size, were 0.17 eV (5%) for 19 sublimations of halides, 0.10 eV (9%) for 13 gaseous dimers and adducts, 0.31 eV (33%) for 9 gas reactions that each exchange two to four F for Cl (half of it from InF₃ alone) and 0.33 eV (35%) for 4 reactions that form gaseous acetylacetonates. In the first two groups its values mostly lie above the enthalpies. On r²SCAN+rVV10's structures the four shares were 4, 8, 50 and 52% in HSE06-D3(BJ); 11, 10, 39 and 46% in rev-vdW-DF2; 43, 42, 41 and 53% in RPBE; 4, 5, 35 and 24% in ωB97M-V.", "Energies are electronic ones, extrapolated to no smearing, with no zero-point, thermal or entropy terms and no spin–orbit coupling. They hold for this slab and coverage, and the slab's size wasn't varied for this case.", "These are differences between minima. No barrier was calculated, nor any decomposition of the ligands, and each gas is the one written molecule, though some would condense or form larger ones."], "values": [{"quantity": "energy to take up the last ligand from its acid", "definition": "[the surface with 1 C₂H₅ on its Co atom and 1 Cl fewer] + C₂H₆ → [the surface with 2 C₂H₅ on its Co atom and 2 Cl fewer] + HCl", "eV": {"r²SCAN+rVV10": 1.6, "HSE06-D3(BJ)": 1.71, "rev-vdW-DF2": 1.4, "RPBE": 1.73}, "agreement": "The 3 methods with dispersion agree on the sign, and span 0.31 eV, or 19% of r²SCAN+rVV10's value. RPBE, without dispersion, has the same sign as r²SCAN+rVV10."}, {"quantity": "energy for the atom to leave with its ligands", "definition": "[the surface with 2 C₂H₅ on its Co atom and 2 Cl fewer] → [the surface without its Co atom and 2 Cl] + Co(C₂H₅)₂", "eV": {"r²SCAN+rVV10": 1.97, "HSE06-D3(BJ)": 1.53, "rev-vdW-DF2": 2.13, "RPBE": 0.81}, "agreement": "The 3 methods with dispersion agree on the sign, and span 0.60 eV, or 30% of r²SCAN+rVV10's value. RPBE, without dispersion, has the same sign as r²SCAN+rVV10."}, {"quantity": "energy for the atom to leave as its plain halide", "definition": "[the starting surface] → [the surface without its Co atom and 2 Cl] + CoCl₂", "eV": {"r²SCAN+rVV10": 1.56, "HSE06-D3(BJ)": 1.38, "rev-vdW-DF2": 1.44, "RPBE": 0.37, "ωB97M-V": 1.33}, "agreement": "The 4 methods with dispersion agree on the sign, and span 0.23 eV, or 15% of r²SCAN+rVV10's value. RPBE, without dispersion, has the same sign as r²SCAN+rVV10."}, {"quantity": "energy of the whole removal from this site", "definition": "[the starting surface] + 2 C₂H₆ → [the surface without its Co atom and 2 Cl] + Co(C₂H₅)₂ + 2 HCl", "eV": {"r²SCAN+rVV10": 5.35, "HSE06-D3(BJ)": 5.62, "rev-vdW-DF2": 4.66, "RPBE": 3.96, "ωB97M-V": 5.63}, "agreement": "The 4 methods with dispersion agree on the sign, and span 0.97 eV, or 18% of r²SCAN+rVV10's value. RPBE, without dispersion, has the same sign as r²SCAN+rVV10."}, {"quantity": "energy of the whole removal from the bulk crystal", "definition": "[one Co atom's share of the bulk crystal] + 2 C₂H₆ → Co(C₂H₅)₂ + 2 HCl", "eV": {"r²SCAN+rVV10": 6.1, "HSE06-D3(BJ)": 6.59, "rev-vdW-DF2": 5.11, "RPBE": 4.36, "ωB97M-V": 6.68}, "agreement": "The 4 methods with dispersion agree on the sign, and span 1.57 eV, or 26% of r²SCAN+rVV10's value. RPBE, without dispersion, has the same sign as r²SCAN+rVV10."}], "notes": ["For the surface with 1 C₂H₅ on its Co atom and 1 Cl fewer, a form whose total moment is 2 μB larger lies only 0.13 eV higher in r²SCAN+rVV10. The other methods didn't calculate it.", "With 1 C₂H₅, the Co atom has moved 2.7 Å from its place in the rebuilt surface.", "With 2 C₂H₅, the Co atom has moved 3.1 Å from its place in the rebuilt surface.", "For Co(C₂H₅)₂, a form whose total moment is 2 μB larger lies only 0.25 eV higher in r²SCAN+rVV10. The other methods didn't calculate it.", "In RPBE and rev-vdW-DF2 a slab has next to no gap where r²SCAN+rVV10 gives it one, so those values are less sure.", "HSE06-D3(BJ)'s values are less sure, since the program warned of the starting surface, the surface with 1 C₂H₅ on its Co atom and 1 Cl fewer, the surface with 2 C₂H₅ on its Co atom and 2 Cl fewer and the surface without its Co atom and 2 Cl (dispersion reference change).", "D3's coefficients for Co switch near these structures, by a step of about 0.05 eV for each such atom, so HSE06-D3(BJ)'s values, and any that build on them, are less sure."], "states": {"about": "All of these are r²SCAN+rVV10's, unless a key names another method. An atom's number is its place in the cell, and a bonded neighbour is any atom within about 1.3 times the sum of the covalent radii. Atoms' moments are Hirshfeld's. A slab's gap and edges are those of the whole thin slab at its k-points, surface states and underside included, so they aren't the material's own. Where a molecule has no bound empty level, its LUMO is a state of its box. The dipole is the whole cell's, and is positive where its positive end is on top. Numbers differ from state to state. Positions are those of the reacting atom, its ligands and their bonded neighbours, or of the atoms around a vacancy, with the vacuum along +z.", "each": [{"state": "the starting surface", "formula": "Co₂₅Cl₅₀", "other_starts_relaxed_by_dft_lie_higher_by_eV": [0.15], "bonded_neighbours_Å": {"Co73": "Cl74 2.19, Cl75 2.19, Cl63 2.30, Cl45 2.39"}, "bonds_that_tie_it_to_the_surface_Å": {"Co73": [2.19, 2.19, 2.3, 2.39]}, "bader_charges_e": {"Co73": 1.1}, "moments_muB": {"cell": 75.0, "Co73": 2.51, "sizes on the other Co": "2.62 to 2.64"}, "gap_eV": {"r²SCAN+rVV10": 1.24, "HSE06-D3(BJ)": 3.71}, "band_edges_from_the_vacuum_eV": {"r²SCAN+rVV10": {"highest_filled": -6.59, "lowest_empty": -5.35}, "HSE06-D3(BJ)": {"highest_filled": -7.79, "lowest_empty": -4.08}}, "dipole_e_Å": -0.15, "positions_Å": "Cl45 9.24 -4.32 13.93; Cl63 7.39 -1.58 14.16; Co73 8.33 -3.00 15.70; Cl74 10.11 -1.91 16.36; Cl75 6.64 -4.23 16.36"}, {"state": "the surface with 1 C₂H₅ on its Co atom and 1 Cl fewer", "formula": "Co₂₅C₂H₅Cl₄₉", "other_starts_relaxed_by_dft_lie_higher_by_eV": [0.13, 0.13, 0.13, 0.16, 0.33, 0.62], "bonded_neighbours_Å": {"Co73": "H79 1.74, C75 1.92, C76 2.17, Cl74 2.17, Cl62 2.33, Cl63 2.48"}, "bonds_that_tie_it_to_the_surface_Å": {"Co73": [2.17, 2.33, 2.48]}, "ligands'_bonds_to_metal_atoms_Å": ["C₂H₅: C75–Co73 1.92, C76–Co73 2.17"], "rise_from_its_starting_place_Å": -0.09, "bader_charges_e": {"Co73": 0.88, "C75": -0.14, "sum over the ligands": -0.02}, "moments_muB": {"cell": 73.0, "Co73": 1.51, "sizes on the other Co": "2.38 to 2.64"}, "gap_eV": {"r²SCAN+rVV10": 0.53, "HSE06-D3(BJ)": 2.31}, "dipole_e_Å": 0.35}, {"state": "the surface with 2 C₂H₅ on its Co atom and 2 Cl fewer", "formula": "Co₂₅C₄H₁₀Cl₄₈", "other_starts_relaxed_by_dft_lie_higher_by_eV": [0.03, 0.05, 0.18, 0.2, 0.53, 0.53, 0.76], "bonded_neighbours_Å": {"Co72": "C74 1.92, C81 1.96, C75 2.29, Cl63 2.29, Cl48 2.45"}, "bonds_that_tie_it_to_the_surface_Å": {"Co72": [2.29, 2.45]}, "ligands'_bonds_to_metal_atoms_Å": ["C₂H₅: C74–Co17 2.37, C74–Co72 1.92", "C₂H₅: C81–Co17 2.32, C81–Co72 1.96"], "rise_from_its_starting_place_Å": -0.13, "bader_charges_e": {"Co72": 0.8, "C74": -0.26, "C81": -0.26, "sum over the ligands": -0.41}, "moments_muB": {"cell": 73.0, "Co72": 1.53, "sizes on the other Co": "2.34 to 2.64"}, "gap_eV": {"r²SCAN+rVV10": 0.48, "HSE06-D3(BJ)": 2.57}, "band_edges_from_the_vacuum_eV": {"r²SCAN+rVV10": {"highest_filled": -5.19, "lowest_empty": -4.71}, "HSE06-D3(BJ)": {"highest_filled": -6.06, "lowest_empty": -3.49}}, "dipole_e_Å": 0.35, "positions_Å": "Co17 7.08 -3.58 14.03; Cl48 6.20 -6.47 13.87; Cl63 3.97 -5.91 16.32; Co72 5.80 -4.75 15.58; C74 7.35 -3.93 16.36; C75 7.60 -5.32 16.88; H76 6.90 -3.24 17.08; H77 8.24 -3.46 15.94; H78 7.73 -5.36 17.96; H79 8.43 -5.82 16.37; H80 6.71 -6.01 16.72; C81 4.87 -3.28 14.66; C82 4.44 -2.36 15.79; H83 4.00 -3.74 14.16; H84 5.32 -2.68 13.84; H85 4.06 -2.91 16.65; H86 3.64 -1.69 15.46; H87 5.27 -1.73 16.12"}, {"state": "C₂H₆", "formula": "C₂H₆", "bonded_neighbours_Å": {"H1": "C2 1.09"}, "bader_charges_e": {"H1": -0.02, "C2": 0.06}}, {"state": "HCl", "formula": "HCl", "bonded_neighbours_Å": {"H1": "Cl2 1.28"}, "bader_charges_e": {"H1": 0.29, "Cl2": -0.29}}, {"state": "the surface without its Co atom and 2 Cl", "formula": "Co₂₄Cl₄₈", "other_starts_relaxed_by_dft_lie_higher_by_eV": [1.27], "bonded_neighbours_Å": {"Cl62": "Co15 2.32, Co17 2.32", "Cl45": "Co7 2.42, Co17 2.49, Co15 2.49", "Co17": "Cl62 2.32, Cl63 2.32, Cl47 2.35, Cl49 2.49, Cl45 2.49", "Co15": "Cl62 2.32, Cl72 2.32, Cl44 2.35, Cl60 2.49, Cl45 2.49", "Cl72": "Co10 2.32, Co15 2.32", "Co10": "Cl61 2.32, Cl72 2.32, Cl58 2.35, Cl60 2.49, Cl59 2.49"}, "moments_muB": {"cell": 72.0, "sizes on the other Co": "2.62 to 2.64"}, "gap_eV": {"r²SCAN+rVV10": 1.56, "HSE06-D3(BJ)": 3.9}, "dipole_e_Å": 0.01, "positions_Å": "Co10 17.50 11.90 13.64; Co15 14.56 9.95 13.64; Co17 11.62 8.00 13.64; Cl45 14.06 7.51 13.74; Cl62 12.31 10.15 14.15; Cl72 15.25 12.10 14.15"}, {"state": "Co(C₂H₅)₂", "formula": "CoC₄H₁₀", "other_starts_relaxed_by_dft_lie_higher_by_eV": [0.25, 0.29], "bonded_neighbours_Å": {"Co1": "H6 1.66, H14 1.66, C2 1.90, C9 1.90, C3 2.10, C10 2.10"}, "bader_charges_e": {"Co1": 0.65, "C2": -0.19, "C9": -0.19}, "moments_muB": {"molecule": 1.0, "Co1": 1.12}, "homo_lumo_gap_eV": {"r²SCAN+rVV10": 2.08, "HSE06-D3(BJ)": 4.16}, "positions_Å": "Co1 7.83 8.97 8.90; C2 8.22 9.57 10.66; C3 7.72 10.78 9.95; H4 7.59 9.19 11.46; H5 9.27 9.59 10.95; H6 7.42 10.57 8.80; H7 8.44 11.59 9.81; H8 6.78 11.19 10.32; C9 8.20 7.12 8.71; C10 7.70 7.54 7.37; H11 9.25 6.83 8.76; H12 7.57 6.43 9.27; H13 8.42 7.48 6.56; H14 7.41 8.71 7.32; H15 6.75 7.09 7.06"}, {"state": "CoCl₂", "formula": "CoCl₂", "bonded_neighbours_Å": {"Co1": "Cl2 2.06, Cl3 2.06"}, "bader_charges_e": {"Co1": 1.06, "Cl3": -0.53}, "moments_muB": {"molecule": 3.0, "Co1": 2.58, "Cl2": 0.21, "Cl3": 0.21}}]}, "run_times": ["r²SCAN+rVV10 relaxation in our DFT code, with the learned potential PET-MAD choosing the steps, 23 runs (72 to 87 atoms): 349 to 5,409 s each on 16 vCPUs (AMD EPYC, AMD EPYC 9755, Intel Xeon).", "r²SCAN+rVV10 single point in our DFT code, with a search for lower electronic states, 23 runs (72 to 87 atoms): 265 to 1,228 s each on 16 vCPUs (AMD EPYC, AMD EPYC 9755, Intel Xeon, Intel Xeon 6975P-C, Intel Xeon Platinum 8259CL).", "search for low forms with the learned potential PET-MAD and D3(BJ), 9 runs (72 to 87 atoms): 703 to 2,065 s each on 16 vCPUs (AMD EPYC, Intel Xeon).", "search for low forms with the learned potential PET-MAD and D3(BJ) (75 atoms): 936 s on 32 vCPUs (AMD EPYC).", "rev-vdW-DF2 single point in our DFT code, with a search for lower electronic states, 5 runs (72 to 87 atoms): 110 to 640 s each on 16 vCPUs (AMD EPYC, AMD EPYC 9755, Intel Xeon).", "RPBE single point in our DFT code, with a search for lower electronic states, 5 runs (72 to 87 atoms): 76 to 684 s each on 16 vCPUs (AMD EPYC, AMD EPYC 9755, Intel Xeon).", "HSE06-D3(BJ) single point in our DFT code, with a search for lower electronic states, 5 runs (72 to 87 atoms): 45 to 64 s each on one H100.", "ωB97M-V single point in our DFT code, with a search for lower electronic states, 2 runs (72 to 75 atoms): 138 to 149 s each on one H100.", "anneals by molecular dynamics, and relaxations with a learned potential, and not DFT, 4 runs (72 to 87 atoms): 28 to 110 s each on one shared H100.", "search for a molecule's low forms with the learned potential OrbMol-v2, 4 runs (2 to 15 atoms): 9 to 133 s each on 8 vCPUs (AMD EPYC, Intel Xeon).", "r²SCAN+rVV10 relaxation of a molecule in our DFT code, with the learned potential OrbMol-v2 choosing the steps, 6 runs (2 to 15 atoms): 13 to 484 s each on 16 vCPUs (AMD EPYC, Intel Xeon).", "r²SCAN+rVV10 single point of a molecule in our DFT code, with a search for lower electronic states, 3 runs (2 to 8 atoms): 37 to 79 s each on 8 vCPUs (AMD EPYC).", "rev-vdW-DF2 single point of a molecule in our DFT code, with a search for lower electronic states, 3 runs (2 to 8 atoms): 21 to 40 s each on 8 vCPUs (AMD EPYC).", "RPBE single point of a molecule in our DFT code, with a search for lower electronic states, 3 runs (2 to 8 atoms): 9 to 25 s each on 8 vCPUs (AMD EPYC).", "HSE06-D3(BJ) single point of a molecule in our DFT code, with a search for lower electronic states, 2 runs (2 to 8 atoms): 17 to 24 s each on 8 vCPUs (AMD EPYC).", "ωB97M-V single point of a molecule in our DFT code, with a search for lower electronic states, 2 runs (2 to 8 atoms): 60 to 65 s each on 8 vCPUs (AMD EPYC).", "ωB97M-V single point in our DFT code, with a search for lower electronic states (72 atoms): 126 s on one H200.", "r²SCAN+rVV10 single point of a molecule in our DFT code, with a search for lower electronic states, 3 runs (15 atoms): 70 to 182 s each on 16 vCPUs (AMD EPYC, Intel Xeon, Intel Xeon Platinum 8488C).", "rev-vdW-DF2 single point of a molecule in our DFT code, with a search for lower electronic states (15 atoms): 326 s on 16 vCPUs (Intel Xeon).", "RPBE single point of a molecule in our DFT code, with a search for lower electronic states (15 atoms): 47 s on 16 vCPUs (Intel Xeon).", "HSE06-D3(BJ) single point of a molecule in our DFT code, with a search for lower electronic states (15 atoms): 69 s on 16 vCPUs (AMD EPYC).", "a run of our DFT code that needed more memory (15 atoms): 461 s on 16 vCPUs (Intel Xeon).", "ωB97M-V single point of a molecule in our DFT code, with a search for lower electronic states (15 atoms): 308 s on 32 vCPUs (AMD EPYC).", "HSE06-D3(BJ) single point of a molecule in our DFT code, with a search for lower electronic states (3 atoms): 17 s on one H200.", "ωB97M-V single point of a molecule in our DFT code, with a search for lower electronic states (3 atoms): 27 s on one H200.", "r²SCAN+rVV10 single point of the bulk crystal in our DFT code, with a search for lower electronic states (3 atoms): 8 s on 16 vCPUs (AMD EPYC).", "rev-vdW-DF2 single point of the bulk crystal in our DFT code, with a search for lower electronic states (3 atoms): 6 s on 16 vCPUs (AMD EPYC).", "RPBE single point of the bulk crystal in our DFT code, with a search for lower electronic states (3 atoms): 6 s on 16 vCPUs (AMD EPYC).", "HSE06-D3(BJ) single point of the bulk crystal in our DFT code, with a search for lower electronic states (3 atoms): 100 s on 16 vCPUs (AMD EPYC).", "ωB97M-V single point of the bulk crystal in our DFT code, with a search for lower electronic states (3 atoms): 30 s on one H200."]}